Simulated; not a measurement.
{"formula": "UPtGe", "space_group": "Imm2", "property": "surface energy and work function", "of": {"face": "(0 0 1)", "terminations": ["half a plane of Pt, with U at 1.06 Å beneath it as cut", "half a plane of Pt, with 2 Ge at 1.29 Å beneath it as cut"]}, "method": {"name": "r²SCAN on a slab", "program": "dft", "known_error": "In our r²SCAN tests on four faces of Fe and Ni, work functions were 0.25 to 1.0 eV too low, and Fe's mean surface energy matched measurement; other magnets' are untested."}, "notes": ["The slab was started in the crystal's magnetic order, and no other was tried at the face.", "Its f electrons can settle in other orbitals than the crystal's, which isn't checked directly. In our tests that moved a metal's surface energy by about 0.1 J/m², and made an oxide's far too high.", "The surface stress is rough: in our test on one face of a metal, it went from 0.8 to 1.9 N/m with the mesh and the thickness.", "The moments are sizes, for each element's outermost atoms, however deep those lie. Each is within a sphere whose radius is about 0.4 of its atom's shortest bond, so a change in that bond at the face changes the value by that alone.", "The cut leaves half of one plane on each side, and a face that ends in a whole plane can have very different values.", "The slab's two sides differ, so its energy and stress are their means, and any pair of numbers is in the order of the terminations.", "The slab is bare and stoichiometric. A learned potential (PET-OMat) chose its cut and starting positions, from which r²SCAN relaxed it, with its middle held. A reconstruction may have been missed, and no other thickness was tried.", "The values leave out spin–orbit coupling.", "The remaining notes are on the crystal's structure and ground state.", "A partly filled 5f shell has several states in r²SCAN, and a calculation can end in one that is up to 0.1 eV per atom above the lowest, with another gap and another ranking of the magnetic orders. In our tests, r²SCAN's volumes for metals with moments on uranium ran from 4% too small to 7% too large.", "DFT can miss strong correlation in the 5f bands of uranium, so the real states at the Fermi level may be quite different.", "r²SCAN can give a metal moments that are too large, or that the real one lacks, and can choose the wrong order."], "caution": "Some of these results are doubtful; see the notes after them.", "values": {"mean_surface_energy_J_per_m2": 1.62, "work_function_eV": [3.79, 4.55], "mean_tensile_surface_stress_averaged_over_directions_N_per_m": 0.8, "outer_atoms_move_out_from_slab_middle_A": [{"Pt": -0.16}, {"Pt": -0.52}], "moment_within_spheres_of_topmost_atoms_μB": [{"U": 2.58}, {"U": {"least": 1.92, "greatest": 2.48}}], "their_moment_within_spheres_in_the_crystal_μB": [{"U": 2.34}, {"U": 2.26}]}, "structure": {"cell": {"a": 4.375, "b": 7.252, "c": 7.582}, "sites": [["U", "2a", 0, 0, 0], ["U", "2b", 0, 0.5, 0.0559], ["Pt", "4d", 0, 0.2144, 0.3599], ["Ge", "4d", 0, 0.2848, 0.6892]], "relaxed_in": "r²SCAN", "starting_structure": "a measured one from the Crystallography Open Database", "slab": {"atoms": 36, "thickness_A": 11.4, "surface_cell": {"a": 7.25, "b": 8.75, "gamma": 90.0}}}, "ground_state": {"method": "r²SCAN", "program": "dft", "energy_above_hull_meV_per_atom": 0, "magnetic_order": "antiferromagnetic"}, "notes_on_the_results": {"notes": ["Those differ slightly, which adds to the error of any difference between the runs, and can by itself fail a check.", "The final run leaves forces of up to 0.46 eV/Å, so the slab isn't fully relaxed.", "The cut breaks 18.9 U–Pt (3.06 to 3.19 Å), 12.6 U–Ge (3.13 to 3.19 Å) and 9.5 Pt–Ge (2.54 to 2.55 Å) bonds per nm², for the two new faces together.", "Another cut of this face gives 1.66 J/m², as the mean of its two sides.", "The remaining notes are on the crystal's structure and ground state.", "The ground state's moments on uranium are the spins alone, without the orbital moments that spin–orbit coupling brings. The real moments on uranium, and their order, may be quite different, and in many such metals they vanish."]}, "run_times": {"this_property": ["The learned potential PET-OMat, first guess at the structure, which DFT may not use (12 atoms): 9 s on 4 vCPUs (AMD EPYC).", "The learned potential PET-OMat, screening and relaxations of candidate slabs, 3 runs (at most 96 atoms): from 49 s (1 face) to 3.2 min (12 faces) on 16 vCPUs (AMD EPYC), summing to 5.0 min.", "r²SCAN relaxation in a fixed cell, 2 runs (24 atoms, 35 k-points, spin-polarised, cell with vacuum): 3.9 min (5 steps) and 7.1 min (7 steps) on 16 vCPUs (Intel Xeon).", "r²SCAN single point, 6 runs (spin-polarised): from 1.8 min (12 atoms, 900 k-points) to 10 min (24 atoms, 70 k-points, cell with vacuum) on 16 vCPUs (Intel Xeon), summing to 32 min.", "r²SCAN relaxation in a fixed cell, 3 runs (spin-polarised, cell with vacuum): from 37 min (36 atoms, 25 k-points, 5 steps) to 4.6 h (48 atoms, 25 k-points, 11 steps) on 16 vCPUs (Intel Xeon), summing to 6.2 h.", "r²SCAN relaxation in a fixed cell (36 atoms, 25 k-points, spin-polarised, cell with vacuum, 5 steps): 99 min on 32 vCPUs (Intel Xeon).", "r²SCAN single point (36 atoms, 56 k-points, spin-polarised, cell with vacuum): 48 min on 16 vCPUs (Intel Xeon).", "r²SCAN single point, 3 runs (spin-polarised, cell with vacuum): from 66 min (24 atoms, 100 k-points) to 2.5 h (36 atoms, 56 k-points) on 32 vCPUs (Intel Xeon), summing to 5.0 h.", "r²SCAN relaxation in a fixed cell, with its SCF unconverged (36 atoms, 25 k-points, spin-polarised, cell with vacuum): 27 min on 16 vCPUs (Intel Xeon).", "r²SCAN single point, with its SCF unconverged, 2 runs (spin-polarised, cell with vacuum): 41 min (24 atoms, 100 k-points) and 65 min (36 atoms, 56 k-points) on 16 vCPUs (Intel Xeon).", "Together these used 374 vCPU-hours.", "These runs were for 6 cuts of its faces together."]}}